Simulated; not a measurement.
{"formula": "Sc2MnPd", "space_group": "P4/mmm", "property": "electric field gradients and quadrupole couplings", "method": {"name": "r²SCAN", "program": "our DFT code", "known_error": "In our tests on 74 crystals, none a known magnet or with a U, 83 quadrupole couplings lay typically 10% from the measured ones, but small ones can be far off, and in four salts with nearly degenerate d orbitals Fe's Mössbauer splittings were mostly 1.6 to 3 times too large."}, "notes": ["The gradients are for atoms at rest. Vzz is the tensor's principal value of largest size. A coupling is the size of eQVzz/h, for the isotope's tabulated quadrupole moment Q (Stone, IAEA, INDC(NDS)-0833, 2021).", "The gradient at Pd is what is left of large parts that cancel. In our repeats of gradients over 0.3 × 10²¹ V/m² that passed our other checks, our DFT code's and VASP's sizes differed by over a quarter at 3 of 36 sites of Pd and 12 of 55 of Pt.", "The gradients are those of the magnetic state, whose order, uneven filling of the orbitals or slight distortion can give a site a gradient or an asymmetry that the structure's symmetry forbids. Where it makes a site's atoms differ, the largest is given. An NQR line leaves out the hyperfine field of that order, which would split it.", "The remaining notes are on the crystal's structure and ground state.", "r²SCAN can give a metal moments that are too large, or that the real one lacks, and can choose the wrong order."], "caution": "Some of these results are doubtful; see the notes after them.", "values": {"sites": {"Sc": {"Vzz_1e21_V_per_m2": 0.5, "asymmetry": 0.0, "Vzz_axis": "along c (towards a neighbouring Sc)", "isotope": "45Sc", "quadrupole_coupling_size_MHz": 2.65, "highest_NQR_line_MHz": 0.568}, "Mn": {"Vzz_1e21_V_per_m2": 2.39, "asymmetry": 0.0, "isotope": "55Mn", "quadrupole_coupling_size_MHz": 19.1, "highest_NQR_line_MHz": 5.73}, "Pd": {"Vzz_1e21_V_per_m2": -6.66, "asymmetry": 0.0, "isotope": "105Pd", "quadrupole_coupling_size_MHz": 106, "highest_NQR_line_MHz": 31.9}}}, "structure": {"cell": {"a": 3.371, "c": 6.494}, "sites": [["Sc", "2g", 0, 0, 0.2539], ["Mn", "1c", 0.5, 0.5, 0], ["Pd", "1d", 0.5, 0.5, 0.5]], "relaxed_in": "r²SCAN", "starting_structure": "a calculated one from the Alexandria database"}, "ground_state": {"method": "r²SCAN", "program": "our DFT code", "energy_above_hull_meV_per_atom": 50, "magnetic_order": "ferromagnetic"}, "notes_on_the_results": {"notes": ["At Mn and Pd, a coarser mesh of k-points may change the gradient by up to a quarter, or by 0.04 × 10²¹ V/m² where it is small."]}, "run_times": {"this_property": ["Our DFT code, r²SCAN single point with electric field gradients, 2 runs (4 atoms, spin-polarised): 54 s (5,202 k-points) and 92 s (13,750 k-points) on 16 vCPUs (Intel Xeon)."]}}